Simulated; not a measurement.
{"series": "A molecule breaks one of a surface atom's bonds (the etchant: HX; the proton's relay: none; the surface: Si(100)-(2×1), with one X on each dimer atom; the site: 1; the bond: to *Si (a back bond); the atom's end groups: X; the atom's bonds to the solid: 3; the reacting element: Ge)", "what_changes": "the halogen X", "about": "These values are gathered from the members' own records, and the series may have further members that aren't given here. A pair of members is compared in the methods that have both. The methods disagree on it if two put it in opposite orders, each by more than any stated margin, and it's otherwise too close to tell if one is within that margin. Signs are counted likewise. A percentage is null where the mean size is within the margin. Agreement between methods doesn't show that they're right.", "quantities": [{"quantity": "the barrier from the lowest earlier minimum on the surface to the saddle, in eV", "methods_and_checks": [{"for": ["F"], "about": "Plane-wave PAW DFT on slabs in the DFT code, with no zero-point terms. A learned potential proposed the structures, r²SCAN+rVV10 converged them, and any other method is a single point on those. Where 17 saddles from the same search were set against experiments, mostly for small molecules on silicon and metals, r²SCAN+rVV10's energy from the gas was off by 0.38 eV on average (70% of their mean size), and too low in 16. Against seven measured activation energies of eliminations from silanes, halodisilanes and germanes in the gas, r²SCAN+rVV10 with zero-point terms was off by 0.18 eV on average (8%), and missed our mark on the changes between like reactions (0.28 eV off, or about 100% of their mean size). On those molecules ωB97M-V (7%) and CCSD(T) (5%) met our marks. The highest step of one atom's removal didn't predict the measured activation energies of eight whole etches of Si and SiO₂, and missed our mark. Three of those, all by halogens or their atoms, had a stage for which no path to a stable product was found, and the other five were off by 0.8 eV on average (about 80%). RPBE has no dispersion term, so can put a state that dispersion binds, as it does a large adsorbed molecule, far too high. The methods' agreement is therefore also counted without it. A value “on a cluster” is a hybrid's on the slab, corrected to the named method on a cluster that is cut from it, and so isn't independent of that hybrid's."}, {"for": ["Cl"], "about": "Plane-wave PAW DFT on slabs in the DFT code, with no zero-point terms. A learned potential proposed the structures, r²SCAN+rVV10 converged them, and any other method is a single point on those. Where 17 saddles from the same search were set against experiments, mostly for small molecules on silicon and metals, r²SCAN+rVV10's energy from the gas was off by 0.38 eV on average (70% of their mean size), and too low in 16. Against seven measured activation energies of eliminations from silanes, halodisilanes and germanes in the gas, r²SCAN+rVV10 with zero-point terms was off by 0.18 eV on average (8%), and missed our mark on the changes between like reactions (0.28 eV off, or about 100% of their mean size). On those molecules ωB97M-V (7%) and CCSD(T) (5%) met our marks. The highest step of one atom's removal didn't predict the measured activation energies of eight whole etches of Si and SiO₂, and missed our mark. Three of those, all by halogens or their atoms, had a stage for which no path to a stable product was found, and the other five were off by 0.8 eV on average (about 80%). RPBE has no dispersion term, so can put a state that dispersion binds, as it does a large adsorbed molecule, far too high. The methods' agreement is therefore also counted without it."}], "members": [{"member": "F", "r²SCAN+rVV10": 1.83, "CCSD(T) on a cluster": 2.2, "HSE06-D3(BJ)": 1.98, "rev-vdW-DF2": 1.76, "RPBE": 1.79, "ωB97M-V": 2.08}, {"member": "Cl", "note": "Its own record lists a doubt.", "r²SCAN+rVV10": 1.71, "HSE06-D3(BJ)": 1.77, "rev-vdW-DF2": 1.58, "RPBE": 2.24, "ωB97M-V": 1.9}], "agreement": {"margin": 0.03, "all methods but CCSD(T) on a cluster and RPBE": {"on_each_member's_sign": {"agree": 2, "disagree": 0}, "on_each_pair's_order": {"agree": 1, "disagree": 0}}, "all methods": {"on_each_member's_sign": {"agree": 2, "disagree": 0}, "on_each_pair's_order": {"agree": 0, "disagree": 1}}, "HSE06-D3(BJ) against r²SCAN+rVV10": {"on_each_member's_sign": {"agree": 2, "disagree": 0}, "on_each_pair's_order": {"agree": 1, "disagree": 0}, "mean_difference": 0.105, "mean_absolute_difference_as_percent_of_the_mean_size": 5.9, "mean_absolute_difference_in_changes_between_members_as_percent_of_their_mean_size": 75.0}, "rev-vdW-DF2 against r²SCAN+rVV10": {"on_each_member's_sign": {"agree": 2, "disagree": 0}, "on_each_pair's_order": {"agree": 1, "disagree": 0}, "mean_difference": -0.1, "mean_absolute_difference_as_percent_of_the_mean_size": 5.6, "mean_absolute_difference_in_changes_between_members_as_percent_of_their_mean_size": 50.0}, "ωB97M-V against r²SCAN+rVV10": {"on_each_member's_sign": {"agree": 2, "disagree": 0}, "on_each_pair's_order": {"agree": 1, "disagree": 0}, "mean_difference": 0.22, "mean_absolute_difference_as_percent_of_the_mean_size": 12.4, "mean_absolute_difference_in_changes_between_members_as_percent_of_their_mean_size": 50.0}, "RPBE against r²SCAN+rVV10": {"on_each_member's_sign": {"agree": 2, "disagree": 0}, "on_each_pair's_order": {"agree": 0, "disagree": 1}, "mean_difference": 0.245, "mean_absolute_difference_as_percent_of_the_mean_size": 16.1, "mean_absolute_difference_in_changes_between_members_as_percent_of_their_mean_size": 475.0}}}, {"quantity": "the largest rise on the whole way from the reactants to the products, any desorption included, in eV", "methods_and_checks": [{"for": ["F"], "about": "Plane-wave PAW DFT on slabs in the DFT code, with no zero-point terms. A learned potential proposed the structures, r²SCAN+rVV10 converged them, and any other method is a single point on those. Where 17 saddles from the same search were set against experiments, mostly for small molecules on silicon and metals, r²SCAN+rVV10's energy from the gas was off by 0.38 eV on average (70% of their mean size), and too low in 16. Against seven measured activation energies of eliminations from silanes, halodisilanes and germanes in the gas, r²SCAN+rVV10 with zero-point terms was off by 0.18 eV on average (8%), and missed our mark on the changes between like reactions (0.28 eV off, or about 100% of their mean size). On those molecules ωB97M-V (7%) and CCSD(T) (5%) met our marks. The highest step of one atom's removal didn't predict the measured activation energies of eight whole etches of Si and SiO₂, and missed our mark. Three of those, all by halogens or their atoms, had a stage for which no path to a stable product was found, and the other five were off by 0.8 eV on average (about 80%). RPBE has no dispersion term, so can put a state that dispersion binds, as it does a large adsorbed molecule, far too high. The methods' agreement is therefore also counted without it. A value “on a cluster” is a hybrid's on the slab, corrected to the named method on a cluster that is cut from it, and so isn't independent of that hybrid's."}, {"for": ["Cl"], "about": "Plane-wave PAW DFT on slabs in the DFT code, with no zero-point terms. A learned potential proposed the structures, r²SCAN+rVV10 converged them, and any other method is a single point on those. Where 17 saddles from the same search were set against experiments, mostly for small molecules on silicon and metals, r²SCAN+rVV10's energy from the gas was off by 0.38 eV on average (70% of their mean size), and too low in 16. Against seven measured activation energies of eliminations from silanes, halodisilanes and germanes in the gas, r²SCAN+rVV10 with zero-point terms was off by 0.18 eV on average (8%), and missed our mark on the changes between like reactions (0.28 eV off, or about 100% of their mean size). On those molecules ωB97M-V (7%) and CCSD(T) (5%) met our marks. The highest step of one atom's removal didn't predict the measured activation energies of eight whole etches of Si and SiO₂, and missed our mark. Three of those, all by halogens or their atoms, had a stage for which no path to a stable product was found, and the other five were off by 0.8 eV on average (about 80%). RPBE has no dispersion term, so can put a state that dispersion binds, as it does a large adsorbed molecule, far too high. The methods' agreement is therefore also counted without it."}], "members": [{"member": "F", "r²SCAN+rVV10": 1.83, "CCSD(T) on a cluster": 2.2, "HSE06-D3(BJ)": 1.98, "rev-vdW-DF2": 1.76, "RPBE": 1.79, "ωB97M-V": 2.08}, {"member": "Cl", "note": "Its own record lists a doubt.", "r²SCAN+rVV10": 1.71, "HSE06-D3(BJ)": 1.77, "rev-vdW-DF2": 1.58, "RPBE": 2.29, "ωB97M-V": 1.9}], "agreement": {"margin": 0.03, "all methods but CCSD(T) on a cluster and RPBE": {"on_each_member's_sign": {"agree": 2, "disagree": 0}, "on_each_pair's_order": {"agree": 1, "disagree": 0}}, "all methods": {"on_each_member's_sign": {"agree": 2, "disagree": 0}, "on_each_pair's_order": {"agree": 0, "disagree": 1}}, "HSE06-D3(BJ) against r²SCAN+rVV10": {"on_each_member's_sign": {"agree": 2, "disagree": 0}, "on_each_pair's_order": {"agree": 1, "disagree": 0}, "mean_difference": 0.105, "mean_absolute_difference_as_percent_of_the_mean_size": 5.9, "mean_absolute_difference_in_changes_between_members_as_percent_of_their_mean_size": 75.0}, "rev-vdW-DF2 against r²SCAN+rVV10": {"on_each_member's_sign": {"agree": 2, "disagree": 0}, "on_each_pair's_order": {"agree": 1, "disagree": 0}, "mean_difference": -0.1, "mean_absolute_difference_as_percent_of_the_mean_size": 5.6, "mean_absolute_difference_in_changes_between_members_as_percent_of_their_mean_size": 50.0}, "ωB97M-V against r²SCAN+rVV10": {"on_each_member's_sign": {"agree": 2, "disagree": 0}, "on_each_pair's_order": {"agree": 1, "disagree": 0}, "mean_difference": 0.22, "mean_absolute_difference_as_percent_of_the_mean_size": 12.4, "mean_absolute_difference_in_changes_between_members_as_percent_of_their_mean_size": 50.0}, "RPBE against r²SCAN+rVV10": {"on_each_member's_sign": {"agree": 2, "disagree": 0}, "on_each_pair's_order": {"agree": 0, "disagree": 1}, "mean_difference": 0.27, "mean_absolute_difference_as_percent_of_the_mean_size": 17.5, "mean_absolute_difference_in_changes_between_members_as_percent_of_their_mean_size": 516.7}}}, {"quantity": "the saddle's energy from the gas, in eV", "methods_and_checks": [{"for": ["F"], "about": "Plane-wave PAW DFT on slabs in the DFT code, with no zero-point terms. A learned potential proposed the structures, r²SCAN+rVV10 converged them, and any other method is a single point on those. Where 17 saddles from the same search were set against experiments, mostly for small molecules on silicon and metals, r²SCAN+rVV10's energy from the gas was off by 0.38 eV on average (70% of their mean size), and too low in 16. Against seven measured activation energies of eliminations from silanes, halodisilanes and germanes in the gas, r²SCAN+rVV10 with zero-point terms was off by 0.18 eV on average (8%), and missed our mark on the changes between like reactions (0.28 eV off, or about 100% of their mean size). On those molecules ωB97M-V (7%) and CCSD(T) (5%) met our marks. The highest step of one atom's removal didn't predict the measured activation energies of eight whole etches of Si and SiO₂, and missed our mark. Three of those, all by halogens or their atoms, had a stage for which no path to a stable product was found, and the other five were off by 0.8 eV on average (about 80%). RPBE has no dispersion term, so can put a state that dispersion binds, as it does a large adsorbed molecule, far too high. The methods' agreement is therefore also counted without it. A value “on a cluster” is a hybrid's on the slab, corrected to the named method on a cluster that is cut from it, and so isn't independent of that hybrid's."}, {"for": ["Cl"], "about": "Plane-wave PAW DFT on slabs in the DFT code, with no zero-point terms. A learned potential proposed the structures, r²SCAN+rVV10 converged them, and any other method is a single point on those. Where 17 saddles from the same search were set against experiments, mostly for small molecules on silicon and metals, r²SCAN+rVV10's energy from the gas was off by 0.38 eV on average (70% of their mean size), and too low in 16. Against seven measured activation energies of eliminations from silanes, halodisilanes and germanes in the gas, r²SCAN+rVV10 with zero-point terms was off by 0.18 eV on average (8%), and missed our mark on the changes between like reactions (0.28 eV off, or about 100% of their mean size). On those molecules ωB97M-V (7%) and CCSD(T) (5%) met our marks. The highest step of one atom's removal didn't predict the measured activation energies of eight whole etches of Si and SiO₂, and missed our mark. Three of those, all by halogens or their atoms, had a stage for which no path to a stable product was found, and the other five were off by 0.8 eV on average (about 80%). RPBE has no dispersion term, so can put a state that dispersion binds, as it does a large adsorbed molecule, far too high. The methods' agreement is therefore also counted without it."}], "members": [{"member": "F", "r²SCAN+rVV10": 1.25, "CCSD(T) on a cluster": 1.7, "HSE06-D3(BJ)": 1.52, "rev-vdW-DF2": 1.26, "RPBE": 1.66, "ωB97M-V": 1.52}, {"member": "Cl", "note": "Its own record lists a doubt.", "r²SCAN+rVV10": 1.53, "HSE06-D3(BJ)": 1.59, "rev-vdW-DF2": 1.42, "RPBE": 2.29, "ωB97M-V": 1.73}], "agreement": {"margin": 0.03, "all methods but CCSD(T) on a cluster and RPBE": {"on_each_member's_sign": {"agree": 2, "disagree": 0}, "on_each_pair's_order": {"agree": 1, "disagree": 0}}, "all methods": {"on_each_member's_sign": {"agree": 2, "disagree": 0}, "on_each_pair's_order": {"agree": 1, "disagree": 0}}, "HSE06-D3(BJ) against r²SCAN+rVV10": {"on_each_member's_sign": {"agree": 2, "disagree": 0}, "on_each_pair's_order": {"agree": 1, "disagree": 0}, "mean_difference": 0.165, "mean_absolute_difference_as_percent_of_the_mean_size": 11.9, "mean_absolute_difference_in_changes_between_members_as_percent_of_their_mean_size": 75.0}, "rev-vdW-DF2 against r²SCAN+rVV10": {"on_each_member's_sign": {"agree": 2, "disagree": 0}, "on_each_pair's_order": {"agree": 1, "disagree": 0}, "mean_difference": -0.05, "mean_absolute_difference_as_percent_of_the_mean_size": 4.3, "mean_absolute_difference_in_changes_between_members_as_percent_of_their_mean_size": 42.9}, "ωB97M-V against r²SCAN+rVV10": {"on_each_member's_sign": {"agree": 2, "disagree": 0}, "on_each_pair's_order": {"agree": 1, "disagree": 0}, "mean_difference": 0.235, "mean_absolute_difference_as_percent_of_the_mean_size": 16.9, "mean_absolute_difference_in_changes_between_members_as_percent_of_their_mean_size": 25.0}, "RPBE against r²SCAN+rVV10": {"on_each_member's_sign": {"agree": 2, "disagree": 0}, "on_each_pair's_order": {"agree": 1, "disagree": 0}, "mean_difference": 0.585, "mean_absolute_difference_as_percent_of_the_mean_size": 42.1, "mean_absolute_difference_in_changes_between_members_as_percent_of_their_mean_size": 125.0}}}, {"quantity": "the adsorption energy, in eV", "methods_and_checks": [{"for": ["F"], "about": "Plane-wave PAW DFT on slabs in the DFT code, with no zero-point terms. A learned potential proposed the structures, r²SCAN+rVV10 converged them, and any other method is a single point on those. Where 17 saddles from the same search were set against experiments, mostly for small molecules on silicon and metals, r²SCAN+rVV10's energy from the gas was off by 0.38 eV on average (70% of their mean size), and too low in 16. Against seven measured activation energies of eliminations from silanes, halodisilanes and germanes in the gas, r²SCAN+rVV10 with zero-point terms was off by 0.18 eV on average (8%), and missed our mark on the changes between like reactions (0.28 eV off, or about 100% of their mean size). On those molecules ωB97M-V (7%) and CCSD(T) (5%) met our marks. The highest step of one atom's removal didn't predict the measured activation energies of eight whole etches of Si and SiO₂, and missed our mark. Three of those, all by halogens or their atoms, had a stage for which no path to a stable product was found, and the other five were off by 0.8 eV on average (about 80%). RPBE has no dispersion term, so can put a state that dispersion binds, as it does a large adsorbed molecule, far too high. The methods' agreement is therefore also counted without it. A value “on a cluster” is a hybrid's on the slab, corrected to the named method on a cluster that is cut from it, and so isn't independent of that hybrid's."}, {"for": ["Cl"], "about": "Plane-wave PAW DFT on slabs in the DFT code, with no zero-point terms. A learned potential proposed the structures, r²SCAN+rVV10 converged them, and any other method is a single point on those. Where 17 saddles from the same search were set against experiments, mostly for small molecules on silicon and metals, r²SCAN+rVV10's energy from the gas was off by 0.38 eV on average (70% of their mean size), and too low in 16. Against seven measured activation energies of eliminations from silanes, halodisilanes and germanes in the gas, r²SCAN+rVV10 with zero-point terms was off by 0.18 eV on average (8%), and missed our mark on the changes between like reactions (0.28 eV off, or about 100% of their mean size). On those molecules ωB97M-V (7%) and CCSD(T) (5%) met our marks. The highest step of one atom's removal didn't predict the measured activation energies of eight whole etches of Si and SiO₂, and missed our mark. Three of those, all by halogens or their atoms, had a stage for which no path to a stable product was found, and the other five were off by 0.8 eV on average (about 80%). RPBE has no dispersion term, so can put a state that dispersion binds, as it does a large adsorbed molecule, far too high. The methods' agreement is therefore also counted without it."}], "members": [{"member": "F", "r²SCAN+rVV10": -0.58, "CCSD(T) on a cluster": -0.5, "HSE06-D3(BJ)": -0.46, "rev-vdW-DF2": -0.5, "RPBE": -0.13, "ωB97M-V": -0.56}, {"member": "Cl", "note": "Its own record lists a doubt.", "r²SCAN+rVV10": -0.18, "HSE06-D3(BJ)": -0.18, "rev-vdW-DF2": -0.16, "RPBE": 0.05, "ωB97M-V": -0.17}], "agreement": {"margin": 0.03, "all methods but CCSD(T) on a cluster and RPBE": {"on_each_member's_sign": {"agree": 2, "disagree": 0}, "on_each_pair's_order": {"agree": 1, "disagree": 0}}, "all methods": {"on_each_member's_sign": {"agree": 1, "disagree": 1}, "on_each_pair's_order": {"agree": 1, "disagree": 0}}, "HSE06-D3(BJ) against r²SCAN+rVV10": {"on_each_member's_sign": {"agree": 2, "disagree": 0}, "on_each_pair's_order": {"agree": 1, "disagree": 0}, "mean_difference": 0.06, "mean_absolute_difference_as_percent_of_the_mean_size": 15.8, "mean_absolute_difference_in_changes_between_members_as_percent_of_their_mean_size": 30.0}, "rev-vdW-DF2 against r²SCAN+rVV10": {"on_each_member's_sign": {"agree": 2, "disagree": 0}, "on_each_pair's_order": {"agree": 1, "disagree": 0}, "mean_difference": 0.05, "mean_absolute_difference_as_percent_of_the_mean_size": 13.2, "mean_absolute_difference_in_changes_between_members_as_percent_of_their_mean_size": 15.0}, "ωB97M-V against r²SCAN+rVV10": {"on_each_member's_sign": {"agree": 2, "disagree": 0}, "on_each_pair's_order": {"agree": 1, "disagree": 0}, "mean_difference": 0.015, "mean_absolute_difference_as_percent_of_the_mean_size": 3.9, "mean_absolute_difference_in_changes_between_members_as_percent_of_their_mean_size": 2.5}, "RPBE against r²SCAN+rVV10": {"on_each_member's_sign": {"agree": 1, "disagree": 1}, "on_each_pair's_order": {"agree": 1, "disagree": 0}, "mean_difference": 0.34, "mean_absolute_difference_as_percent_of_the_mean_size": 89.5, "mean_absolute_difference_in_changes_between_members_as_percent_of_their_mean_size": 55.0}}}, {"quantity": "the reaction energy, in eV", "methods_and_checks": [{"for": ["F"], "about": "Plane-wave PAW DFT on slabs in the DFT code, with no zero-point terms. A learned potential proposed the structures, r²SCAN+rVV10 converged them, and any other method is a single point on those. Where 17 saddles from the same search were set against experiments, mostly for small molecules on silicon and metals, r²SCAN+rVV10's energy from the gas was off by 0.38 eV on average (70% of their mean size), and too low in 16. Against seven measured activation energies of eliminations from silanes, halodisilanes and germanes in the gas, r²SCAN+rVV10 with zero-point terms was off by 0.18 eV on average (8%), and missed our mark on the changes between like reactions (0.28 eV off, or about 100% of their mean size). On those molecules ωB97M-V (7%) and CCSD(T) (5%) met our marks. The highest step of one atom's removal didn't predict the measured activation energies of eight whole etches of Si and SiO₂, and missed our mark. Three of those, all by halogens or their atoms, had a stage for which no path to a stable product was found, and the other five were off by 0.8 eV on average (about 80%). RPBE has no dispersion term, so can put a state that dispersion binds, as it does a large adsorbed molecule, far too high. The methods' agreement is therefore also counted without it. A value “on a cluster” is a hybrid's on the slab, corrected to the named method on a cluster that is cut from it, and so isn't independent of that hybrid's."}, {"for": ["Cl"], "about": "Plane-wave PAW DFT on slabs in the DFT code, with no zero-point terms. A learned potential proposed the structures, r²SCAN+rVV10 converged them, and any other method is a single point on those. Where 17 saddles from the same search were set against experiments, mostly for small molecules on silicon and metals, r²SCAN+rVV10's energy from the gas was off by 0.38 eV on average (70% of their mean size), and too low in 16. Against seven measured activation energies of eliminations from silanes, halodisilanes and germanes in the gas, r²SCAN+rVV10 with zero-point terms was off by 0.18 eV on average (8%), and missed our mark on the changes between like reactions (0.28 eV off, or about 100% of their mean size). On those molecules ωB97M-V (7%) and CCSD(T) (5%) met our marks. The highest step of one atom's removal didn't predict the measured activation energies of eight whole etches of Si and SiO₂, and missed our mark. Three of those, all by halogens or their atoms, had a stage for which no path to a stable product was found, and the other five were off by 0.8 eV on average (about 80%). RPBE has no dispersion term, so can put a state that dispersion binds, as it does a large adsorbed molecule, far too high. The methods' agreement is therefore also counted without it."}], "members": [{"member": "F", "r²SCAN+rVV10": -0.01, "CCSD(T) on a cluster": 0.18, "HSE06-D3(BJ)": 0.27, "rev-vdW-DF2": 0.11, "RPBE": 0.51, "ωB97M-V": 0.04}, {"member": "Cl", "note": "Its own record lists a doubt.", "r²SCAN+rVV10": 0.42, "HSE06-D3(BJ)": 0.51, "rev-vdW-DF2": 0.43, "RPBE": 1.21, "ωB97M-V": 0.37}], "agreement": {"margin": 0.03, "all methods but CCSD(T) on a cluster and RPBE": {"on_each_member's_sign": {"agree": 1, "disagree": 0, "too_close_to_tell": 1}, "on_each_pair's_order": {"agree": 1, "disagree": 0}}, "all methods": {"on_each_member's_sign": {"agree": 1, "disagree": 0, "too_close_to_tell": 1}, "on_each_pair's_order": {"agree": 1, "disagree": 0}}, "HSE06-D3(BJ) against r²SCAN+rVV10": {"on_each_member's_sign": {"agree": 1, "disagree": 0, "too_close_to_tell": 1}, "on_each_pair's_order": {"agree": 1, "disagree": 0}, "mean_difference": 0.185, "mean_absolute_difference_as_percent_of_the_mean_size": 86.0, "mean_absolute_difference_in_changes_between_members_as_percent_of_their_mean_size": 44.2}, "rev-vdW-DF2 against r²SCAN+rVV10": {"on_each_member's_sign": {"agree": 1, "disagree": 0, "too_close_to_tell": 1}, "on_each_pair's_order": {"agree": 1, "disagree": 0}, "mean_difference": 0.065, "mean_absolute_difference_as_percent_of_the_mean_size": 30.2, "mean_absolute_difference_in_changes_between_members_as_percent_of_their_mean_size": 25.6}, "ωB97M-V against r²SCAN+rVV10": {"on_each_member's_sign": {"agree": 1, "disagree": 0, "too_close_to_tell": 1}, "on_each_pair's_order": {"agree": 1, "disagree": 0}, "mean_difference": 0.0, "mean_absolute_difference_as_percent_of_the_mean_size": 23.3, "mean_absolute_difference_in_changes_between_members_as_percent_of_their_mean_size": 23.3}, "RPBE against r²SCAN+rVV10": {"on_each_member's_sign": {"agree": 1, "disagree": 0, "too_close_to_tell": 1}, "on_each_pair's_order": {"agree": 1, "disagree": 0}, "mean_difference": 0.655, "mean_absolute_difference_as_percent_of_the_mean_size": 304.7, "mean_absolute_difference_in_changes_between_members_as_percent_of_their_mean_size": 62.8}}}]}